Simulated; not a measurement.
{"formula": "Pb(HF2)2", "space_group": "Fddd", "property": "band gap", "method": {"name": "HSE06, without phonons or spin–orbit coupling, but for the values that name the coupling", "program": "dft", "known_error": "In our tests on ten halides of Tl or Pb, HSE06 without spin–orbit coupling missed the measured gap by 0.3 eV on average, either way."}, "notes": ["HSE06's band edges were sought on its k-mesh, at points where the ground state's bands lie at or near their edges, and where its own levels pointed to a narrower gap. So a place that symmetry doesn't fix is usually taken from those bands, and is only rough.", "The change that spin–orbit coupling makes to the gap is from HSE06 made self-consistent with it.", "In our tests on five halides of Tl or Pb, HSE06's gap with the coupling was 0.4 to 1.0 eV narrower than the measured one.", "Coordinates of k are in the reciprocal axes of the conventional cell."], "values": {"band_gap_eV": 6.7, "gap_type": "indirect", "valence_top_at": "Γ", "conduction_bottom_at": "near k = (0.51, 0, 0.53)", "least_direct_gap_eV": 6.86, "least_direct_gap_at": "Γ", "band_gap_with_spin_orbit_eV": 6.1, "least_direct_gap_with_spin_orbit_eV": 6.2}, "structure": {"origin_choice": 2, "cell": {"a": 5.745, "b": 10.953, "c": 11.526}, "sites": [["Pb", "8a", 0.125, 0.125, 0.125], ["H", "16g", 0.125, 0.125, 0.5017], ["F", "32h", 0.0269, 0.3084, 0.9965]], "relaxed_in": "r²SCAN", "starting_structure": "a calculated one, made by putting other elements into a structure from the Materials Project or the Crystallography Open Database and relaxing it with the learned potential PET-OMat"}, "ground_state": {"method": "r²SCAN", "program": "dft", "energy_above_hull_meV_per_atom": 0, "band_gap_eV": 5.81, "band_gap_with_spin_orbit_eV": 5.19, "magnetic_order": "none"}, "run_times": {"this_property": ["HSE06 single point with band energies, 2 runs (14 atoms): 6 s (3×3×3 k-mesh, bands at 1 k-point) and 16 s (45 k-points, bands at 7 k-points) on 16 vCPUs (AMD EPYC).", "HSE06+SOC single point with band energies (14 atoms, 3×3×3 k-mesh, bands at 1 k-point): 24 s on 16 vCPUs (AMD EPYC).", "Together these used 12 vCPU-minutes."]}}